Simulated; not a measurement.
{"formula": "Cs2RbCeF6", "space_group": "P2_1/c", "property": "refractive index and optical absorption", "method": {"name": "r²SCAN+U by independent particles, moved to HSE06's gap, without excitons, local fields, phonons or spin–orbit coupling", "program": "dft", "known_error": "We have no test on magnets, and in our tests on 54 other crystals with direct gaps over 1.2 eV, it missed the refractive index measured below the gap by 3% on average."}, "notes": ["In a magnet one shift for all transitions is crude, and those within an ion's own shell, which colour many such crystals, are missing. r²SCAN+U misplaces the f levels of Ce, so the transitions from or to them are unreliable.", "Spin–orbit coupling, which is left out, splits a partly filled f shell, and may change the gap and this spectrum markedly.", "The onsets share the error of HSE06's gap. We have no test on such magnets, and in our tests on 44 magnetic insulators of 3d metals HSE06 missed the measured gap by 0.7 eV on average.", "The remaining notes are on the crystal's structure and ground state.", "In our tests on UO₂, CeO₂ and CeF₃, the gap in r²SCAN+U was about 1 to 3 eV too narrow (against the measured gaps in Chen and Kaltsoyannis, J. Phys. Chem. C 126, 11426, 2022; Lukens et al., Chemical Science, 2023; and Itoh et al., Journal of Luminescence, 2009).", "r²SCAN+U can choose the wrong magnetic order, or give one to a crystal that really has none."], "caution": "The crystal's structure or ground state is in some doubt; see the notes after the results.", "values": {"refractive_index_at_long_wavelengths": 1.47, "electronic_permittivity": 2.15, "refractive_index_at_589_nm": 1.48, "birefringence_at_long_wavelengths": 0.003, "birefringence_at_589_nm": 0.003, "abbe_number": 77, "onset_of_direct_absorption_at_1_per_μm_eV": 5.22, "onset_above_band_gap_eV": 1.4, "onset_of_direct_absorption_at_10_per_μm_eV": 9.29, "direct_absorption_at_589_nm_per_μm": 0, "efficiency_of_an_ideal_solar_cell_0.5_μm_thick_by_direct_absorption_percent": 0.0}, "structure": {"cell": {"a": 6.901, "b": 7.035, "c": 11.936, "beta": 125.13}, "sites": [["Cs", "4e", 0.2366, 0.0397, 0.7487], ["Rb", "2a", 0, 0, 0], ["Ce", "2d", 0.5, 0, 0.5], ["F", "4e", 0.194, 0.1901, 0.4588], ["F", "4e", 0.2596, 0.7384, 0.4464], ["F", "4e", 0.3621, 0.0365, 0.274]], "relaxed_in": "r²SCAN+U (U = 1 eV on Ce)", "starting_structure": "a guess, made by putting other elements into another crystal's structure, and relaxing or resizing it with learned potentials"}, "ground_state": {"method": "r²SCAN+U", "program": "dft", "energy_above_hull_meV_per_atom": 5, "magnetic_order": "ferromagnetic", "kind_of_order_is_decided_in_this_method": false}, "notes_on_the_results": {"notes": ["Every transition is moved up by 1.48 eV, which makes the least direct gap 3.82 eV, as in HSE06. That is also its band gap.", "The transition across r²SCAN+U's least direct gap, at Γ, is forbidden or nearly so: its Kane energy 2|p|²/m is under 0.01 eV. No transition at that point up to 3.0 eV higher has a mean Kane energy of 1 eV.", "Direct absorption that is under 1 per μm, but can still matter in a thick piece, begins at the least direct gap of 3.82 eV.", "The polarisations' onsets lie close together: their spread, from where one reaches 1 per μm to where all do, is 0.05 eV.", "Up to 11 eV, the mean ε₂, smoothed by 0.1 eV, has peaks of 0.25 at 5.5 eV and 1.0 at 9.5 eV.", "The remaining notes are on the crystal's structure and ground state.", "Learned potentials relaxed some other structures of this formula and put them higher, and DFT didn't calculate them, so one may still be lower.", "The magnetic order is undecided, since the lowest states are too close to rank with confidence."]}, "run_times": {"this_property": ["HSE06 single point with band energies (20 atoms, 18 k-points, bands at 7 k-points, spin-polarised): 12 min on 16 vCPUs (Intel Xeon).", "r²SCAN+U single point with independent-particle optics, 2 runs (20 atoms, 96 k-points, spin-polarised): 1.8 min (1 k-point for the optics, 59 empty bands) and 40 min (112 empty bands, k·p interpolation between the k-points) on 16 vCPUs (Intel Xeon).", "Together these used 14 vCPU-hours."]}}